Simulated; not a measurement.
{"formula": "Ca3Au2Sn", "space_group": "P4/mmm", "property": "electric field gradients and quadrupole couplings", "method": {"name": "r²SCAN", "program": "dft", "known_error": "These runs use's own PAW data, which differ from the ground state's."}, "notes": ["The gradients are for atoms at rest. Vzz is the tensor's principal value of largest size. A coupling is the size of eQVzz/h, for the isotope's tabulated quadrupole moment Q (Stone, IAEA, INDC(NDS)-0833, 2021). A site's number counts its element's sites in the structure's order.", "Spin–orbit coupling is left out, which can move the gradients at and beside Au and Sn. In our tests it moved some heavy elements' by next to nothing, and Bi's in Bi₂Se₃ by over half."], "caution": "Some of these results are doubtful; see the notes after them.", "structure": {"cell": {"a": 3.617, "c": 11.437}, "sites": [["Ca", "1a", 0, 0, 0], ["Ca", "2g", 0, 0, 0.3158], ["Au", "2h", 0.5, 0.5, 0.1592], ["Sn", "1d", 0.5, 0.5, 0.5]], "relaxed_in": "r²SCAN", "starting_structure": "a calculated one from the Alexandria database"}, "values": {"sites": {"Ca1": {"Vzz_1e21_V_per_m2": -1.0, "asymmetry": 0.0, "isotope": "43Ca", "quadrupole_coupling_size_MHz": 0.983, "highest_NQR_line_MHz": 0.211}, "Ca2": {"Vzz_1e21_V_per_m2": -0.39, "asymmetry": 0.0, "isotope": "43Ca", "quadrupole_coupling_size_MHz": 0.386, "highest_NQR_line_MHz": 0.083}, "Au": {"Vzz_1e21_V_per_m2": 7.99, "asymmetry": 0.0, "Vzz_axis": "along c", "isotope": "197Au", "quadrupole_coupling_size_MHz": 106, "highest_NQR_line_MHz": 52.8}, "Sn": {"Vzz_1e21_V_per_m2": -18.0, "asymmetry": 0.0}}}, "ground_state": {"method": "r²SCAN", "program": "dft", "energy_above_hull_meV_per_atom": 35, "magnetic_order": "none"}, "notes_on_the_results": {"notes": ["At Au, a coarser mesh of k-points changes the gradient by 6%.", "By Löwdin's projections in the DFT code, Au's d orbitals hold 9.71 electrons, and dxy + dx²−y² − (dxz + dyz)/2 − dz² is −0.01, with z along the axis of Vzz. These counts move charge from anions to cations, so they compare only between sites with like neighbours, and to about 0.03 electron. A positive imbalance makes Vzz more positive, but uneven p orbitals, which aren't counted, often outweigh it.", "The gradient at Au is less sure than the known error says. Those of linear gold(I) were 11 to 38% too small, and those of square-planar gold(III) up to 1.9 mm/s off, most of all where the measured one is near zero.", "At Ca1, Ca2 and Sn, a coarser mesh of k-points may change the gradient by up to a quarter, or by 0.04 × 10²¹ V/m² where it is small."]}, "run_times": {"this_property": ["r²SCAN single point with electric field gradients (6 atoms, 2,560 k-points): 98 s on 4 vCPUs (Intel Xeon).", "r²SCAN single point with electric field gradients on a coarser k-mesh as a check (6 atoms, 1,296 k-points): 18 s on 4 vCPUs (Intel Xeon).", "r²SCAN single point (6 atoms, 588 k-points): 17 s on 4 vCPUs (AMD EPYC).", "Together these used 8.9 vCPU-minutes."]}}